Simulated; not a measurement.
{"formula": "FeP3", "space_group": "P-1", "property": "Bader charges", "method": {"name": "r²SCAN, with Bader's analysis of the density", "program": "our DFT code", "known_error": "In our tests on over 100 crystals, our DFT code's and VASP's mean charges of an element differed by 0.01 e in the median, and by about 0.3 e at most, in perchlorates, where our DFT code's match a calculation with all the electrons."}, "notes": ["Sites are numbered by element in the order of the structure's list, and are given only where an element's atoms differ by 0.05 e or more.", "A Bader charge is not an oxidation state: in a salt it's usually smaller, and in an alloy it also counts how the atoms share the space.", "Our own script averages the atoms' charges, and gives any maximum of the density on a bond between two like atoms of a non-metal or metalloid to those atoms.", "The remaining notes are on the crystal's structure and ground state.", "r²SCAN puts the magnetic metals Cr, Fe and Co too low in energy beside many of their compounds, so one that has been made can seem unstable, most of all where that element is among its competing phases."], "values": {"mean_charges_e": {"Fe": 0.38, "P": -0.13}, "charges_of_unlike_sites_e": {"P1": -0.09, "P2": -0.21, "P3": -0.12, "P4": -0.05, "P5": -0.2, "P6": -0.09}, "mean_basin_volumes_Å3": {"Fe": 10.0, "P": 15.0}}, "structure": {"cell": {"a": 5.659, "b": 5.735, "c": 7.854, "alpha": 111.43, "beta": 97.2, "gamma": 106.74}, "sites": [["Fe", "2i", 0.2236, 0.0878, 0.4576], ["Fe", "2i", 0.2737, 0.803, 0.8716], ["P", "2i", 0.1482, 0.3711, 0.1554], ["P", "2i", 0.1708, 0.0615, 0.7262], ["P", "2i", 0.1893, 0.5059, 0.5648], ["P", "2i", 0.3027, 0.4795, 0.9427], ["P", "2i", 0.3312, 0.0897, 0.1783], ["P", "2i", 0.3539, 0.7395, 0.4163]], "relaxed_in": "r²SCAN", "starting_structure": "a guess, made by putting other elements into another crystal's structure, and relaxing or resizing it with learned potentials"}, "ground_state": {"method": "r²SCAN", "program": "our DFT code", "energy_above_hull_meV_per_atom": 28, "magnetic_order": "none"}, "notes_on_the_results": {"notes": ["The remaining notes are on the crystal's structure and ground state.", "At its size, the gap in r²SCAN is typically 20 to 40% too narrow, by our tests, and can be under half the real one."]}, "run_times": {"this_property": ["Our DFT code, r²SCAN single point with Bader charges (16 atoms, 196 k-points): 27 s on 16 vCPUs (AMD EPYC)."]}}